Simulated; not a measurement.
{"conductor": "Cu (fcc)", "boundary": "Σ11 (332)[1-10] symmetric tilt boundary", "disorientation_deg": 50.5, "guest": "Mg", "series": ["The resistance that guests add to the Σ11 (332)[1-10] symmetric tilt boundary of Cu (fcc)", "The resistance that Mg adds to conductors' grain boundaries"], "method": "Landauer transmission at zero bias between two semi-infinite perfect crystals, from plane-wave PAW DFT in our DFT code, in r²SCAN, PBEsol and LAK (the meta-GGA of Lebeda, Aschebrock and Kümmel), all on one structure. The junction's potential comes from a slab of 142 atoms, with about 15 Å or more of each crystal, k-points that span 38 Å or more, a Gaussian smearing of 0.1 eV and no search for lower electronic states. Each crystal's potential comes from a bulk run of its own. The plane waves fade out smoothly around 450 eV in r²SCAN, 360 eV in PBEsol and 570 eV in LAK. The conductance per area, G, is averaged over the electrons' energies at 300 K, with the atoms at rest, and is summed over 1,077 inequivalent k-points in r²SCAN, which the program refined. With G₁ and G₂ the perfect crystals' ballistic conductances, the specific resistance is 1/G − (1/G₁ + 1/G₂)/2, a formula that takes the arriving electrons' directions to be randomised. 1 fΩ m² is 10⁻¹⁵ Ω m². Those sizes and methods are of the cell with 3.34 guests per nm². The clean boundary has the same cutoffs, in its own repeat.", "structure_found_by": "The clean boundary is flat, ordered and at 0 K. 1,352 trials on interatomic potentials, ranked by the learned potential PET-MAD, proposed its forms. r²SCAN relaxed the best in a periodic bicrystal, whose boundaries are about 12 Å apart, and this is the lowest that ended soundly, or the simplest that ties with it. It was then set between two perfect crystals at r²SCAN's lattice, which were held at the offset of that bicrystal's grains, and r²SCAN relaxed the 25 Å between them again, in a slab with about 7 Å or more of each. At 0.83 guests per nm², a learned potential proposed the guest's sites, r²SCAN relaxed 7 of them, and the lowest sound one was taken. Each denser cell starts from that site in a smaller repeat, with no new search, so it needn't be the lowest form at its coverage, and whether it would form wasn't calculated. Every cell was relaxed as a bicrystal with guests at one of its two boundaries, whose grains could part and slide, and then between perfect crystals as the clean one was. The guests are an ordered array, and not a random one. The dilute guest had no moment over 0.1 μB, so no cell has spin.", "tests": "On 15 ordered grain boundaries in 11 conductors, 25 Å of each crystal in the slab changed the resistance by at most 0.5%. Relaxing a region about 10 Å thicker around each of those boundaries changed its resistance by at most 2%. As a second code, SIESTA with TBtrans repeated 200 of our smaller ordered boundaries in PBEsol, on the same structures and by the same formula. Of those, 95 had a guest, and 183 were drawn at random. It gave no result on 2 more. Our DFT code's whole resistance differed from SIESTA's by a median 1.3%, and by at most 20%. In seven null tests, in which the guest was the host's own atom in a shaken supercell, the resistance came within 1.5% of the clean boundary's, and our margin for a real change is twice that. Without the refined run, what the guests add in the main method moved by a median 0.2% of the clean boundary's resistance, and by at most 3%, in 51 cells of 19 cases. A null test at copper's coherent twin was then 3.6% off, so without that run the margin is 7% at a boundary that reflects under a tenth.", "lab_check": "We found no usable measurement of what a known amount of an impurity adds to a boundary's resistance. On elemental metals' clean boundaries this method missed its lab check, as in earlier studies, since real polycrystals resisted up to several times as much.", "the_dilute_site": {"about": "In r²SCAN, PBEsol and RPBE, on r²SCAN's structures, scaled to each method's lattice, at a fixed length and at 0 K. A negative energy favours the boundary over the guest's lowest site in the bulk. In 20 tests, twice the area moved such an energy by about 0.04 eV on average (3 to 6% of the mean size), and by 0.2 eV at most. The lab check above isn't of these energies.", "sort": "in place of Cu", "distance_from_the_boundary's_plane_A": 1.39, "segregation_energy_eV": {"r²SCAN": -0.48, "PBEsol": -0.51, "RPBE": -0.41}}, "by_coverage": [{"guests_per_nm2": 0.83, "guests'_spacing_along_their_rows_and_between_those_A": [10.1, 11.9], "doubts": ["Some of these results are doubtful; see the notes after them."], "results": {"r²SCAN": {"specific_resistance_fOhm_m2": 0.179, "conductance_per_fOhm_m2": 0.9338, "perfect_crystal's_ballistic_conductance_per_fOhm_m2": 1.12, "percent_of_channels_reflected": 16.7, "program's_estimate_of_the_k_sum's_error_in_the_conductance_percent": 0.4}, "PBEsol": {"specific_resistance_fOhm_m2": 0.178, "conductance_per_fOhm_m2": 0.9349, "perfect_crystal's_ballistic_conductance_per_fOhm_m2": 1.12, "percent_of_channels_reflected": 16.6, "program's_estimate_of_the_k_sum's_error_in_the_conductance_percent": 0.4}, "LAK": {"specific_resistance_fOhm_m2": 0.183, "conductance_per_fOhm_m2": 0.9299, "perfect_crystal's_ballistic_conductance_per_fOhm_m2": 1.12, "percent_of_channels_reflected": 17.0, "program's_estimate_of_the_k_sum's_error_in_the_conductance_percent": 0.5}}, "clean_boundary's_specific_resistance_fOhm_m2": {"r²SCAN": 0.183, "PBEsol": 0.182, "LAK": 0.187}, "added_resistance_fOhm_m2": {"r²SCAN": -0.003, "PBEsol": -0.004, "LAK": -0.004}, "added_as_percent_of_the_clean": {"r²SCAN": -2, "PBEsol": -2, "LAK": -2}, "agreement": "The change is within our margin of 3% in every method.", "in_r²SCAN": {"guest's_neighbours_within_1.25_times_its_shortest_bonds_A": {"Cu": [2.57, 2.57, 2.59, 2.59, 2.63, 2.63, 2.7, 2.7, 2.83, 2.83, 2.88, 2.89, 3.05]}, "widening_over_the_clean_boundary_A": 0.04, "grains'_slide_from_the_start_A": 0.02, "largest_change_in_a_distance_under_3.5_A_from_the_start_A": 0.03, "guest's_Bader_charge_e": 1.58}, "notes_on_the_results": {"doubts": ["In r²SCAN and PBEsol and LAK this cell or the clean one lacks the second, refined self-consistent run, so their difference is less sure."]}}, {"guests_per_nm2": 3.34, "guests'_spacing_along_their_rows_and_between_those_A": [2.5, 11.8], "doubts": ["Some of these results are doubtful; see the notes after them."], "results": {"r²SCAN": {"specific_resistance_fOhm_m2": 0.18, "conductance_per_fOhm_m2": 0.9333, "perfect_crystal's_ballistic_conductance_per_fOhm_m2": 1.12, "percent_of_channels_reflected": 16.8, "program's_estimate_of_the_k_sum's_error_in_the_conductance_percent": 0.3}, "PBEsol": {"specific_resistance_fOhm_m2": 0.177, "conductance_per_fOhm_m2": 0.9365, "perfect_crystal's_ballistic_conductance_per_fOhm_m2": 1.12, "percent_of_channels_reflected": 16.5, "program's_estimate_of_the_k_sum's_error_in_the_conductance_percent": 0.3}, "LAK": {"specific_resistance_fOhm_m2": 0.186, "conductance_per_fOhm_m2": 0.9276, "perfect_crystal's_ballistic_conductance_per_fOhm_m2": 1.12, "percent_of_channels_reflected": 17.2, "program's_estimate_of_the_k_sum's_error_in_the_conductance_percent": 0.3}}, "clean_boundary's_specific_resistance_fOhm_m2": {"r²SCAN": 0.183, "PBEsol": 0.182, "LAK": 0.187}, "added_resistance_fOhm_m2": {"r²SCAN": -0.002, "PBEsol": -0.005, "LAK": -0.001}, "added_as_percent_of_the_clean": {"r²SCAN": -1, "PBEsol": -3, "LAK": -1}, "agreement": "The change is within our margin of 3% in every method.", "in_r²SCAN": {"guest's_neighbours_within_1.25_times_its_shortest_bonds_A": {"Mg": [2.53, 2.53], "Cu": [2.64, 2.64, 2.71, 2.71, 2.73, 2.73, 2.84, 2.84, 2.87, 2.91, 3.03]}, "widening_over_the_clean_boundary_A": 0.11, "grains'_slide_from_the_start_A": 0.13, "largest_change_in_a_distance_under_3.5_A_from_the_start_A": 0.15, "guest's_Bader_charge_e": 1.51}, "notes_on_the_results": {"doubts": ["In r²SCAN and PBEsol and LAK this cell or the clean one lacks the second, refined self-consistent run, so their difference is less sure."]}}], "the_boundary": {"about": "In r²SCAN, for the clean boundary in the periodic bicrystal. A bond joins atoms within 3.05 Å. An atom is disturbed if its neighbours lie, as a root mean square, over a tenth of the shortest bond from their places in either grain.", "lattice_constants_A": [3.576, 3.576, 3.576], "energy_J_m2": 0.771, "excess_volume_A3_per_A2": 0.24, "repeat's_area_A2": 30.0, "the_boundary's_plane_is": "a glide plane", "disturbed_atoms_per_nm2": 40.0, "net_bonds_missing_per_nm2": 13.3, "shortest_distances_A": {"bicrystal": {"Cu–Cu": 2.35}, "bulk": {"Cu–Cu": 2.53}}}, "structure_at_3.34_guests_per_nm2": {"guest's_place_among_the_atoms_between_counted_from_0": 27, "repeat_in_the_plane_A": [[2.5284, 0.0, 0.0], [0.0, 11.8591, 0.0]], "lower_crystal": {"fills_the_heights_below_A": -0.262, "vectors_A": [[-2.5284, 0.0, 0.0], [0.0, -11.8591, 0.0], [1.2642, 2.1562, 0.3812]], "atoms_A": [["Cu", 0.0, 8.886, 6.027]]}, "atoms_between_A": [["Cu", 0.0, 9.963, -0.073], ["Cu", 1.264, 0.255, 0.311], ["Cu", 0.0, 2.408, 0.691], ["Cu", 1.264, 4.569, 1.066], ["Cu", 0.0, 6.729, 1.449], ["Cu", 1.263, 8.886, 1.832], ["Cu", -0.001, 11.035, 2.225], ["Cu", 1.263, 1.322, 2.607], ["Cu", -0.001, 3.484, 2.967], ["Cu", 1.263, 5.649, 3.346], ["Cu", -0.001, 7.811, 3.735], ["Cu", 1.263, 9.958, 4.132], ["Cu", -0.001, 0.238, 4.53], ["Cu", 1.263, 2.398, 4.878], ["Cu", -0.002, 4.56, 5.234], ["Cu", 1.262, 6.735, 5.626], ["Cu", -0.002, 8.897, 6.036], ["Cu", 1.262, 11.017, 6.465], ["Cu", -0.002, 1.316, 6.8], ["Cu", 1.262, 3.47, 7.145], ["Cu", -0.002, 5.612, 7.485], ["Cu", 1.262, 7.84, 7.908], ["Cu", -0.002, 9.954, 8.434], ["Cu", 1.262, 0.271, 8.732], ["Cu", -0.002, 2.424, 9.062], ["Cu", 1.262, 4.504, 9.458], ["Cu", -0.002, 6.665, 9.653], ["Mg", 1.262, 8.752, 10.67], ["Cu", -0.003, 11.177, 10.67], ["Cu", 1.262, 1.59, 11.008], ["Cu", -0.003, 3.661, 11.559], ["Cu", 1.262, 5.851, 11.552], ["Cu", 1.262, -0.048, 12.703], ["Cu", -0.003, 9.671, 12.889], ["Cu", 1.262, 7.532, 13.264], ["Cu", -0.003, 5.275, 13.598], ["Cu", 1.262, 3.058, 13.741], ["Cu", -0.003, 1.026, 14.483], ["Cu", 1.262, 10.689, 14.869], ["Cu", -0.002, 8.533, 15.183], ["Cu", 1.262, 6.344, 15.508], ["Cu", -0.002, 4.146, 15.803], ["Cu", 1.262, 2.065, 16.316], ["Cu", -0.002, 11.758, 16.746], ["Cu", 1.262, 9.581, 17.103], ["Cu", -0.002, 7.412, 17.43], ["Cu", 1.262, 5.24, 17.758], ["Cu", -0.002, 3.119, 18.197], ["Cu", 1.262, 0.971, 18.618], ["Cu", -0.002, 10.657, 18.999], ["Cu", 1.263, 8.485, 19.355], ["Cu", -0.001, 6.321, 19.696], ["Cu", 1.263, 4.182, 20.099], ["Cu", -0.001, 2.035, 20.508], ["Cu", 1.263, 11.731, 20.891], ["Cu", -0.001, 9.562, 21.264], ["Cu", 1.264, 7.398, 21.624], ["Cu", -0.001, 5.251, 22.006], ["Cu", 1.264, 3.102, 22.405], ["Cu", 0.0, 0.941, 22.789], ["Cu", 1.264, 10.637, 23.168], ["Cu", 0.0, 8.475, 23.542], ["Cu", 1.264, 6.321, 23.923], ["Cu", 0.0, 4.169, 24.308]], "upper_crystal": {"fills_the_heights_above_A": 24.497, "vectors_A": [[2.5284, 0.0, 0.0], [0.0, 11.8591, 0.0], [-1.2642, -2.1562, 0.3812]], "atoms_A": [["Cu", 0.001, 3.086, 18.208]]}}, "run_times": ["r²SCAN relaxation between two leads, in our DFT code (100 atoms): 18 s on one H200.", "r²SCAN relaxation of a bicrystal and its third vector, in our DFT code (248 atoms): 20 s on one H100.", "r²SCAN relaxation of a bicrystal and its third vector, in our DFT code (248 atoms): 211 s on 32 vCPUs (Intel Xeon).", "r²SCAN relaxation between two leads, in our DFT code, 2 runs (100 to 400 atoms): 18 to 54 s each on one H100.", "r²SCAN transmission in our DFT code (568 atoms): 1,362 s on one H100.", "PBEsol transmission in our DFT code (568 atoms): 1,160 s on one H100.", "LAK transmission in our DFT code, 2 runs (142 to 568 atoms): 198 to 4,331 s each on one H100.", "r²SCAN transmission in our DFT code, 2 runs (142 atoms): 569 to 1,817 s each on 32 vCPUs (AMD EPYC).", "PBEsol transmission in our DFT code, 2 runs (142 atoms): 1,236 to 3,392 s each on 32 vCPUs (Intel Xeon).", "LAK transmission in our DFT code (142 atoms): 1,920 s on 32 vCPUs (Intel Xeon).", "r²SCAN relaxation of a bicrystal and its third vector, in our DFT code, 2 runs (62 atoms): 63 to 130 s each on 16 vCPUs (Intel Xeon Platinum 8375C, Intel Xeon Platinum 8488C)."]}